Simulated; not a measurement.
{"formula": "Sm(SeO3)Cl", "space_group": "Pnma", "property": "point defect", "of": {"defect": "Cl vacancy"}, "method": {"name": "HSE06 supercell at one k-point, with the atoms held where r²SCAN left them after a search in PBEsol, and corrected for its size", "program": "VASP 6.6.1, with our DFT code for the band gap and the permittivities, and pydefect 0.10.1 for the correction", "known_error": "Seven anion vacancies' levels were 0.5 eV from measured ones on average."}, "notes": ["Charges from +1 to −1 were calculated, in a supercell of 48 atoms whose images lie 10.2 Å apart. There, at one mean-value k-point, away from Γ, VASP relaxed seven defect structures with PBEsol, and then, with r²SCAN, the best at each charge that the defect held. A relaxation stops, often at its first step in the second functional, once it is predicted to gain under 4 meV more in the first or 8 meV in the second, and that gain is counted. One that runs out of steps may have up to 50 meV left. The size correction (after Kumagai and Oba) uses a static permittivity of 7.7 to 9.0 by axis.", "Only the nearest neighbours are listed, so longer bonds may be left out.", "The remaining notes are on the crystal's structure and ground state.", "Sm is calculated as trivalent, with its 4f electrons held in the core, so their moment and levels are left out. Its PAW file is pslibrary's, regenerated with an added f projector that was set by agreement with VASP.", "Sm's empty 4f level may really lie below the conduction band, and narrow the gap.", "The gap in r²SCAN is usually too narrow, unless a real 4f level lies inside it."], "caution": "Some of these results are doubtful; see the notes after them.", "structure": {"cell": {"a": 7.38, "b": 7.104, "c": 8.974}, "sites": [["Sm", "4c", 0.1087, 0.25, 0.0382], ["Se", "4c", 0.213, 0.25, 0.6308], ["Cl", "4c", 0.4438, 0.25, 0.1823], ["O", "4c", 0.2519, 0.25, 0.8145], ["O", "8d", 0.143, 0.5754, 0.0688]], "relaxed_in": "r²SCAN", "starting_structure": "a calculated one from the Materials Project"}, "values": {"host_band_gap_eV": 6.04, "stable_charges": null, "transition_levels": [{"charges": "+1/-1", "above_valence_band_eV": null, "below_conduction_band_eV": null}]}, "ground_state": {"method": "r²SCAN", "program": "our DFT code", "energy_above_hull_meV_per_atom": 0, "magnetic_order_without_4f_moments": "none"}, "notes_on_the_results": {"notes": ["VASP then ran HSE06 on four of the defect's structures and on the perfect cell, with the atoms held. Those are the states that were stable in r²SCAN or might become so, and the hybrid hasn't tested any other charge. The valence-band top is the perfect cell's highest level, moved by r²SCAN's step from its k-point to the true top, and the gap of 6.0 eV is HSE06's by our DFT code. The 4f electrons of Sm are held in the core, so any band edge, level or trapping that they would bring is left out.", "The study in r²SCAN has these doubts. At a charge of −1, but for the move of the conduction-band bottom to HSE06's, electrons are bound hardly more deeply than in the perfect crystal, if at all, and may lie on the host. So that charge isn't counted. Whether a charge more negative than +1 is stable isn't known, since that turns on an energy that this method can't give. The hybrid ran only on its structures, so a level beside a charge of −1 isn't settled here either.", "As the Fermi level rises through the gap, the defect's charge seems to go from +1 to −1. (+1/−1) isn't settled, and came out 4.00 eV above the valence-band top and 2.04 eV below the conduction-band bottom. It takes more than one electron at once (negative U), and there the charge 0 lies 0.45 eV higher.", "Counting from the valence-band top, the study from r²SCAN's energies, in the same gap, has (+1/−1) at 3.95 eV. Not all of that study's levels are settled.", "At a charge of +1, its 2 nearest Sm (at first 2.79 Å away) move about 0.15 Å outwards, and its 2 nearest O (at first 3.36 Å away) move about 0.1 Å inwards. At a charge of −1, one Se atom nearby moves 1.3 Å towards the site, and then has 2 O at 1.74 to 1.78 Å.", "At a charge of −1, HSE06 leaves a force of 0.7 eV/Å, net of any in the perfect cell, on an atom, so that state might gain up to some tenths of an eV by relaxing.", "HSE06 often makes so wide a gap too narrow, by a few tenths of an eV or, in the widest, by over 2 eV, so levels may lie further from one edge or both than is given, and one just inside the true gap may be missed."]}, "run_times": {"this_property": ["Our DFT code, r²SCAN single point (24 atoms, 24 k-points): 25 s on 4 vCPUs (Intel Xeon).", "Our DFT code, HSE06 single point with band energies (24 atoms, 3×3×3 k-mesh, bands at 3 k-points): 4.9 min on 16 vCPUs (Intel Xeon).", "Our DFT code, r²SCAN single point with band energies (24 atoms, 54 k-points, bands at 4 k-points): 47 s on 4 vCPUs (Intel Xeon).", "Our DFT code, r²SCAN DFPT Γ-point phonons, permittivity and Born charges with their ground state (24 atoms, 24 k-points, 32-point k-mesh for the field's response in a reduced basis): 9.6 min on 16 vCPUs (AMD EPYC).", "pydefect, finite-size charge corrections, 13 runs: 2 to 4 s each on 4 vCPUs, summing to 33 s.", "Its runs, timed or not, include those on the perfect crystal, and the semilocal search for the defect's structures."]}}